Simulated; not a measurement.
{"formula": "Mg5Rh6Al", "space_group": "Immm", "property": "electric field gradients and quadrupole couplings", "method": {"name": "r²SCAN", "program": "dft", "known_error": "In our tests on 74 crystals, 83 quadrupole couplings of various elements lay typically 10% from the measured ones, and within 25% four times in five, though small ones can be far off."}, "notes": ["The gradients are for atoms at rest. Vzz is the tensor's principal value of largest size. A coupling is the size of eQVzz/h, for the isotope's tabulated quadrupole moment Q (Stone, IAEA, INDC(NDS)-0833, 2021). A site's number counts its element's sites in the structure's order."], "caution": "Some of these results are doubtful; see the notes after them.", "values": {"sites": {"Mg1": {"Vzz_1e21_V_per_m2": 0.22, "asymmetry": 0.98, "isotope": "25Mg", "quadrupole_coupling_size_MHz": 1.08, "highest_NQR_line_MHz": 0.286}, "Mg2": {"Vzz_1e21_V_per_m2": -0.13, "asymmetry": 0.65, "isotope": "25Mg", "quadrupole_coupling_size_MHz": 0.619, "highest_NQR_line_MHz": 0.174}, "Mg3": {"Vzz_1e21_V_per_m2": -0.05, "asymmetry": 0.09, "isotope": "25Mg", "quadrupole_coupling_size_MHz": 0.243, "highest_NQR_line_MHz": 0.073}, "Rh1": {"Vzz_1e21_V_per_m2": 0.81, "asymmetry": 0.53}, "Rh2": {"Vzz_1e21_V_per_m2": null}, "Al": {"Vzz_1e21_V_per_m2": 0.2, "asymmetry": 0.36, "Vzz_axis": "along a", "isotope": "27Al", "quadrupole_coupling_size_MHz": 0.702, "highest_NQR_line_MHz": 0.206}}}, "structure": {"cell": {"a": 4.333, "b": 6.154, "c": 12.998}, "sites": [["Mg", "2a", 0, 0, 0], ["Mg", "4i", 0, 0, 0.3293], ["Mg", "4j", 0.5, 0, 0.1653], ["Rh", "4h", 0, 0.2372, 0.5], ["Rh", "8l", 0, 0.2566, 0.1623], ["Al", "2d", 0.5, 0, 0.5]], "relaxed_in": "r²SCAN", "starting_structure": "a calculated one from the Alexandria database"}, "ground_state": {"method": "r²SCAN", "program": "dft", "energy_above_hull_meV_per_atom": 0, "magnetic_order": "none"}, "notes_on_the_results": {"notes": ["In 10²¹ V/m², Vzz comes out as −0.27 (asymmetry 0.32) at Rh2. That isn't given as a value, since it changes much with the k-points.", "At Al, a coarser mesh of k-points changes the gradient by 8%.", "By Löwdin's projections, Al's p orbital along the axis of Vzz holds 0.80 electrons, and the two across it 0.82 each on average. These counts move charge from anions to cations, so they compare only between sites with like neighbours, and to about 0.03 electron. In our tests an imbalance of under 0.2 electron followed the gradient poorly.", "At Mg1, Mg2, Mg3 and Rh1, a coarser mesh of k-points may change the gradient by up to a quarter, or by 0.04 × 10²¹ V/m² where it is small.", "Where the asymmetry is near 1, Vzz's sign and axis say little."]}, "run_times": {"this_property": ["r²SCAN single point with electric field gradients, 2 runs (12 atoms): 7 s (540 k-points) and 13 s (1,125 k-points) on 16 vCPUs (AMD EPYC).", "r²SCAN single point (12 atoms, 540 k-points): 12 s on 16 vCPUs (AMD EPYC).", "Together these used 8.5 vCPU-minutes."]}}